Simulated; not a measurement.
{"formula": "BaBrF", "space_group": "P4/nmm", "property": "quasiparticle band gap", "method": {"name": "G₀W₀ from r²SCAN, without phonons or spin–orbit coupling, but for the values that name the coupling", "program": "dft", "known_error": "In our tests on 11 crystals to which it gave over 7 eV, G₀W₀ from r²SCAN missed the measured band gap by 0.45 eV on average and by up to 0.9, and was too wide in all five oxides and too narrow in three of four fluorides."}, "notes": ["For the gap with spin–orbit coupling, each band edge is moved as the coupling moves it in r²SCAN.", "Excitons absorb light below this gap: in our calculations on halides by 0.1 eV in a network with a narrow gap, as in PbI₂, and by 0.5 to 2.3 eV where the gap is wide or the complexes are separate, as in NaCl, LiF and Cs₂TiBr₆.", "The DFT code gives the quasiparticle levels, and our own scripts extrapolate them in plane waves and k-points and interpolate them onto a denser mesh of k-points.", "Coordinates of k are in the reciprocal axes of the conventional cell."], "caution": "Some of these results are doubtful; see the notes after them.", "values": {"band_gap_eV": 7.72, "gap_type": "direct, or nearly so", "valence_top_at": "Γ", "conduction_bottom_at": "Γ", "least_direct_gap_eV": 7.72, "numerical_error_eV": 0.08, "quasiparticle_weight_at_valence_top": 0.82, "quasiparticle_weight_at_conduction_bottom": 0.86, "gap_between_the_same_states_in_r²SCAN_eV": 5.38, "gap_between_the_same_states_with_bare_exchange_eV": 12.9, "band_gap_with_spin_orbit_eV": 7.54, "gap_type_with_spin_orbit": "direct", "least_direct_gap_with_spin_orbit_eV": 7.54}, "measured": ["Measured: band gap 8.3 eV (excitation spectrum threshold).", "Measured: optical gap 7.6 eV (excitation spectrum threshold)."], "structure": {"origin_choice": 2, "cell": {"a": 4.497, "c": 7.394}, "sites": [["Ba", "2c", 0.25, 0.25, 0.1913], ["Br", "2c", 0.25, 0.25, 0.6506], ["F", "2a", 0.75, 0.25, 0]], "relaxed_in": "r²SCAN+rVV10", "starting_structure": "a measured one from the Crystallography Open Database"}, "ground_state": {"method": "r²SCAN+rVV10", "program": "dft", "energy_above_hull_meV_per_atom": 0, "band_gap_eV": 5.31, "magnetic_order": "none"}, "notes_on_the_results": {"notes": ["G₀W₀ starts from r²SCAN without rVV10, whose gap on this structure is 5.38 eV.", "Other k-points, in another valley or along a flat band, lie so near an edge in energy that whether the gap is direct is too close to tell. Taken at face value, the valence band is 0.04 eV lower at a point near k = (0, 0, 0.33) than at Γ.", "On 64 k-points, with the screening and the empty bands cut off at 100 eV, G₀W₀'s gap is an unconverged 7.27 eV. Extrapolating the mesh, from 32 and 64 points, changes that by −0.01 eV. Extrapolating the basis, by runs with harder PAW files and cutoffs of up to 260 eV on a coarser mesh, and by a remainder that is fitted to higher cutoffs in small cells, changes it by +0.45 eV. The numerical error is about ±0.08 eV, mostly from the basis.", "Leaving out phonons usually makes so wide a gap wider than the real one, but G₀W₀ itself can fall short here, and the two errors then partly cancel: against measured gaps with the phonons' narrowing removed, G₀W₀ from r²SCAN was 0.3 eV too narrow in MgO and 0.9 in LiF."]}, "run_times": {"this_property": ["G₀W₀@r²SCAN quasiparticle energies with their ground state, 6 runs (6 atoms): from 11 s (4 k-points, 364 bands, 100 eV screening cutoff) to 64 s (4 k-points, 1,458 bands, 260 eV screening cutoff) on 4 vCPUs (Intel Xeon), summing to 3.4 min.", "r²SCAN+rVV10 single point with band energies (6 atoms, 75 k-points, bands at 8 k-points): 7 s on 4 vCPUs (Intel Xeon).", "r²SCAN single point, 2 runs (6 atoms): 6 s (75 k-points) and 7 s (294 k-points) on 4 vCPUs (AMD EPYC).", "r²SCAN single point with band energies, 2 runs (6 atoms, 75 k-points): 4 s (bands at 3 k-points) and 9 s (bands at 63 k-points) on 4 vCPUs (AMD EPYC).", "r²SCAN+SOC single point with band energies (6 atoms, 75 k-points, with a search for the band edges over many further k-points): 11 s on 16 vCPUs (Intel Xeon).", "Together these used 19 vCPU-minutes."]}}